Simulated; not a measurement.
{"formula": "Hf2AlN", "space_group": "R-3m", "property": "surface energy and work function", "of": {"face": "(1 0 -1 1)", "terminations": ["Al, with Hf at 0.62 Å beneath it as cut", "Hf, with N at 0.75 Å beneath it as cut"]}, "method": {"name": "r²SCAN on a slab", "program": "dft", "known_error": "In our r²SCAN tests, work functions were 0.2 eV too low on average and up to 0.7 (37 faces of 16 crystals), and five elements' mean surface energies within 21% of measurement; compounds' are untested."}, "notes": ["The surface stress is rough: in our test on one face of a metal, it went from 0.8 to 1.9 N/m with the mesh and the thickness.", "The cut breaks 26.1 Hf–Hf (3.15 to 3.18 Å), 13.0 Hf–Al (2.95 Å), 8.7 Al–Al (3.18 Å) and 8.7 Hf–N (2.24 Å) bonds per nm², for the two new faces together.", "The slab's two sides differ, so its energy and stress are their means, and any pair of numbers is in the order of the terminations.", "The slab is bare and stoichiometric. A learned potential (PET-OMat) chose its cut and starting positions, from which r²SCAN relaxed it, with its middle held. A reconstruction may have been missed, and no other thickness was tried.", "The values leave out spin–orbit coupling."], "caution": "The crystal's structure or ground state is in some doubt; see the notes after the results.", "values": {"mean_surface_energy_J_per_m2": 2.0, "work_function_eV": [3.91, 4.0], "mean_tensile_surface_stress_averaged_over_directions_N_per_m": 1.3, "outer_atoms_move_out_from_slab_middle_A": [{"Al": -0.43}, {"Hf": -0.18}]}, "structure": {"cell": {"a": 3.176, "c": 21.561}, "sites": [["Hf", "6c", 0, 0, 0.226], ["Al", "3a", 0, 0, 0], ["N", "3b", 0, 0, 0.5]], "relaxed_in": "r²SCAN", "starting_structure": "a calculated one from the Alexandria database", "slab": {"atoms": 24, "thickness_A": 16.4, "surface_cell": {"a": 3.18, "b": 7.42, "gamma": 102.4}}}, "ground_state": {"method": "r²SCAN", "program": "dft", "energy_above_hull_meV_per_atom": 104, "magnetic_order": "none"}, "notes_on_the_results": {"notes": ["Another cut of this face gives 1.97 J/m².", "The remaining notes are on the crystal's structure and ground state.", "Another structure of this formula, one built by analogy with a form of Ti₂AlN, in space group P6_3/mmc, lies 70 meV per atom below the crystal."]}, "run_times": {"this_property": ["The learned potential PET-OMat, first guess at the structure, which DFT may not use (4 atoms): 10 s on 4 vCPUs (AMD EPYC).", "The learned potential PET-OMat, screening and relaxations of candidate slabs, 3 runs (at most 112 atoms): from 21 s (1 face) to 2.1 min (13 faces) on 16 vCPUs, summing to 3.2 min.", "r²SCAN relaxation in a fixed cell, 3 runs (cell with vacuum): from 1.8 min (24 atoms, 60 k-points, 9 steps) to 2.7 min (24 atoms, 60 k-points, 6 steps) on 16 vCPUs (Intel Xeon), summing to 7.0 min.", "r²SCAN relaxation in a fixed cell (8 atoms, 144 k-points, cell with vacuum, 4 steps): 22 s on 4 vCPUs (Intel Xeon).", "r²SCAN single point, 4 runs: from 44 s (24 atoms, 126 k-points, cell with vacuum) to 2.4 min (24 atoms, 144 k-points, cell with vacuum) on 16 vCPUs (Intel Xeon), summing to 6.0 min.", "r²SCAN single point, 4 runs: from 26 s (8 atoms, 324 k-points, cell with vacuum) to 2.1 min (4 atoms, 3,456 k-points) on 4 vCPUs (Intel Xeon), summing to 5.7 min.", "Together these used 4.7 vCPU-hours.", "These runs were for 4 cuts of its faces together."]}}